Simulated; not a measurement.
{"material": "A free film of monoclinic (P2₁/c) Hf0.5Zr0.5O2 with (011) faces, 8 layers of cations thick, at its crystal's own lattice, with 1 × (HF taken up) on each face of the cell", "series": ["A free film of monoclinic (P2₁/c) Hf0.5Zr0.5O2 with (011) faces, 8 layers of cations thick, at its crystal's own lattice, with both faces ended alike. What changes is the ending.", "A free film of a compound in the phase monoclinic (P2₁/c) with (011) faces, 8 layers of cations thick, at its crystal's own lattice, with 1 × (HF taken up) on each face of the cell. What changes is the compound.", "A free film of monoclinic (P2₁/c) Hf0.5Zr0.5O2 with (011) faces, 8 layers of cations thick, at its crystal's own lattice, with n × (HF taken up) on each face of the cell. What changes is the number n.", "A free film of Hf0.5Zr0.5O2 with faces that come from the fluorite cube's {110}, 8 layers of cations thick, at its crystal's own lattice, with 1 × (HF taken up) on each face of the cell. What changes is the phase and its face."], "method": "Plane-wave PAW DFT in VASP 6.6.1, with static nuclei and a 600 eV cutoff, on a neutral periodic film of Zr8Hf8O32H2F2 with 14 Å of vacuum and a dipole correction. It was cut from the crystal's r²SCAN+rVV10 structure (indexed on a cell of 5.107, 5.209 and 5.268 Å at 90.0°, 99.2° and 90.0°), with a face of 5.107 × 7.409 Å at 83.5°. Hf and Zr fill alternate planes, which cross the film. Energies are on a 3×1 k-mesh that is shifted off Γ. Levels are on a 2×2 one with Γ, which can miss a band's edge, and so are HSE06's energies, as differences from r²SCAN+rVV10's. One-shot HSE06 is HSE06's energy and levels on r²SCAN+rVV10's orbitals, without self-consistency. There is no vibrational energy, substrate or electrode. The learned potential PET-MAD, with an electrostatic term of ours, relaxed 846 arrangements of a face on 1 cut of the crystal, with the inside held, and then 47 whole films. With its steps, r²SCAN+rVV10 relaxed 3 structures, and this is the lowest that keeps the phase. The others ended +0.15 and +0.15 eV from it. No larger cell was searched, and no other phase unless the film fell into it. Every atom was free, with no symmetry. The other functionals' values are single points on that structure and on its crystal's. By our own marks, a film keeps its phase if at most a twentieth of its middle layers' bonds break, as few are new, and as vectors they lie within 0.42 Å of the crystal's on average. A bond that moves by over 1.2 Å counts as broken.", "known_errors": ["We have no measured energy for this sort of ending.", "The crystals' ionisation energies in HSE06, one-shot or self-consistent, against 9 from photoemission on oxides and GaN: 7% off on average (our mark is 10%), and 3 are too large in size; the changes between them are 71% off (mark 50%), and 24 of 27 go the right way. This missed our marks.", "A search with twice the effort, from another seed, found a lower form, by over 0.02 J/m², in 3 of 34 films with an ending or moved ions that keep their phase. The largest gain was 0.09 J/m², or 8% of their mean surface energy.", "The records give the forms so found, but a film with no such start may have missed as much.", "With hydrogen on the faces, the levels depend on which of several nearly tied arrangements is lowest. In 33 of our first 94 watered films with several forms, those within 0.1 eV of each other differed by over 0.5 eV in the vacuum's step, and by up to 1.9 eV, or 30% of an ionisation energy.", "In PBEsol, Quantum ESPRESSO's energies for each area differ from VASP's by 1.1% on average, in 82 of our bare films.", "On average over the 306 of our bare Hf0.5Zr0.5O2 films that had both, one-shot HSE06 differs from self-consistent HSE06 by 0.2% in the energy for each area, +0.05 eV (+0.6%) in the ionisation energy and +0.13 eV (+2.4%) in the gap."], "thickness_at_the_crystal's_density_nm": 1.47, "r²SCAN+rVV10_phase": "Of the 78 bonds that its middle has as cut, it has broken 0, and it has made 0 new. As vectors they lie 0.07 Å from the crystal's. The coordination there is 6.7. So it keeps its phase.", "energies": {"about": "The film's energy over that of its crystal and the gases, for the area of its two faces, so it's their mean. The cell takes up 2 HF, as free molecules at 0 K.", "surface_energy_J_per_m2": {"r²SCAN+rVV10": 0.63, "r²SCAN": 0.439, "PBEsol": 0.417, "LDA": 0.507, "one-shot HSE06": 0.361, "spread_as_percent_of_the_main_value": 43}, "the_compound's_usual_phase": "monoclinic (P2₁/c)", "the_film's_energy_over_that_phase's_crystal_and_the_gases_meV_per_cation": {"r²SCAN+rVV10": 184.9, "r²SCAN": 128.7, "PBEsol": 122.3, "LDA": 148.8, "one-shot HSE06": 105.8}, "coverage": "2.66 × (HF taken up) per nm²", "energy_of_the_change_from_the_bare_film_eV": {"for": "each (HF taken up)", "r²SCAN+rVV10": -2.951, "r²SCAN": -2.88, "PBEsol": -2.679, "LDA": -2.932, "one-shot HSE06": -2.783, "methods_agree_on_the_sign": "yes"}}, "r²SCAN+rVV10_stress": {"about": "The film's stress beyond its crystal's, as the mean of its two faces. It's positive where a face would shrink, and x is along the cell's first axis.", "surface_stress_N_per_m": {"xx": -1.79, "yy": 1.69, "xy": 0.11}}, "levels_eV": {"the_top's_vacuum_over_the_bottom's": {"r²SCAN+rVV10": -0.06, "r²SCAN": -0.06, "PBEsol": -0.05, "LDA": -0.07}, "about_the_edges": "Against the vacuum beside each face. The film's own edges are its last filled and first empty levels, wherever in the film they lie. The crystal's edges are those of the bulk, placed by the mean potential at the middle layers' cations, so they leave out surface states and confinement.", "the_film's_own_edges": {"r²SCAN+rVV10": {"top": {"ionisation_energy": 7.58, "electron_affinity": 3.19}, "bottom": {"ionisation_energy": 7.64, "electron_affinity": 3.25}, "gap": 4.39}, "one-shot HSE06": {"top": {"ionisation_energy": 8.33, "electron_affinity": 2.74}, "bottom": {"ionisation_energy": 8.39, "electron_affinity": 2.8}, "gap": 5.59}}, "the_crystal's_edges": {"r²SCAN+rVV10": {"top": {"ionisation_energy": 7.56, "electron_affinity": 3.3}, "bottom": {"ionisation_energy": 7.63, "electron_affinity": 3.36}, "gap": 4.27}, "one-shot HSE06": {"top": {"ionisation_energy": 8.29, "electron_affinity": 2.85}, "bottom": {"ionisation_energy": 8.36, "electron_affinity": 2.91}, "gap": 5.45}}, "change_in_the_crystal's_ionisation_energy_from_the_bare_film_as_the_faces'_mean": {"r²SCAN+rVV10": 1.29, "one-shot HSE06": 1.29, "methods_agree_on_the_sign": "yes"}}, "r²SCAN+rVV10_structure": {"about": "Coordinations are Hoppe's effective ones, with their weighted bond lengths. An anion's charge is Bader's, with its hydrogens'. A face's anions are those down to 1.2 Å under its outer layer of cations.", "space_group_within_0.05_A": "P1", "its_cut_leaves_two_like_faces": true, "the_crystal": {"coordination": 6.7, "bond_A": 2.134, "bader_charge_e": 2.66, "anions": ["4 O on 3 cations at 2.09 Å, -1.31 e", "4 O on 4 cations at 2.20 Å, -1.36 e"]}, "layers_of_cations_from_the_top": {"coordination": [5.8, 6.7, 6.8, 6.7, 6.7, 6.8, 6.7, 5.8], "bond_A": [2.085, 2.132, 2.131, 2.132, 2.132, 2.132, 2.133, 2.083], "bader_charge_e": [2.66, 2.66, 2.66, 2.66, 2.66, 2.66, 2.66, 2.66]}, "spacings_between_them_A": [1.414, 2.202, 1.518, 2.163, 1.517, 2.206, 1.415], "their_changes_from_the_crystal's_percent": [-8.0, 2.8, -1.2, 1.0, -1.3, 2.9, -8.0], "each_face's_anions_and_any_foreign_ones_inside": {"top": ["1 F on 1 cation at 1.92 Å, -0.72 e", "4 O on 3 cations at 2.11 Å, -1.31 e", "1 OH on 2 cations at 2.17 Å, -0.68 e"], "bottom": ["1 F on 1 cation at 1.93 Å, -0.72 e", "4 O on 3 cations at 2.11 Å, -1.31 e", "1 OH on 2 cations at 2.19 Å, -0.67 e"]}, "cell_A": [[5.107, 0.0, 0.0], [0.842, 7.361, 0.0], [0.0, 0.0, 30.5]], "fractional_positions": {"F": "0.5155 0.9035 0.7707; 0.4047 0.6120 0.2293", "H": "0.2167 0.5777 0.7488; 0.6875 0.9339 0.2513", "O": "0.2575 0.4995 0.7240; 0.8453 0.1255 0.7128; 0.7631 0.6363 0.7081; 0.3871 0.1609 0.6873; 0.2670 0.8364 0.6818; 0.9153 0.3660 0.6515; 0.8123 0.8798 0.6479; 0.4282 0.4801 0.6433; 0.3243 0.0092 0.6002; 0.9509 0.6217 0.5953; 0.8473 0.1441 0.5895; 0.4898 0.6630 0.5632; 0.3560 0.3411 0.5588; 0.9923 0.8678 0.5322; 0.8915 0.3868 0.5278; 0.5136 0.9965 0.5215; 0.4074 0.5150 0.4788; 0.0341 0.1252 0.4743; 0.9323 0.6485 0.4688; 0.5747 0.1683 0.4421; 0.4400 0.8462 0.4379; 0.0778 0.3726 0.4116; 0.9754 0.8891 0.4067; 0.5978 0.5033 0.4000; 0.4951 0.0313 0.3577; 0.1132 0.6315 0.3537; 0.0079 0.1500 0.3500; 0.6632 0.6723 0.3182; 0.5388 0.3491 0.3144; 0.1614 0.8809 0.2933; 0.0793 0.3851 0.2887; 0.6561 0.0151 0.2758", "Hf": "0.5981 0.9152 0.7094; 0.0690 0.6259 0.6630; 0.6781 0.4195 0.5907; 0.1584 0.1295 0.5414; 0.7611 0.9240 0.4704; 0.2411 0.6342 0.4200; 0.8470 0.4272 0.3481; 0.3095 0.1399 0.3026", "Zr": "0.6163 0.3732 0.6995; 0.0784 0.0864 0.6532; 0.6831 0.8790 0.5811; 0.1647 0.5891 0.5308; 0.7661 0.3840 0.4599; 0.2472 0.0933 0.4108; 0.8557 0.8863 0.3381; 0.3261 0.5954 0.2909"}}, "run_times": ["a crystal's r²SCAN+rVV10 relaxation in VASP, with steps from PET-MAD (12 atoms): 255 s on 16 vCPUs (AMD EPYC).", "a search of the faces with the learned potential PET-MAD, 5 runs (48 to 52 atoms): 185 to 486 s each on 16 vCPUs (AMD EPYC, Intel Xeon).", "a film's r²SCAN+rVV10 relaxation in VASP, with steps from PET-MAD, 5 runs (48 to 52 atoms): 394 to 2,166 s each on 16 vCPUs (AMD EPYC, Intel Xeon).", "relaxations with the learned potential PET-MAD, 3 runs (48 to 52 atoms): 29 to 45 s each on 8 vCPUs (AMD EPYC, Intel Xeon).", "a film's single points in VASP, in r²SCAN+rVV10, r²SCAN, PBEsol and the LDA, with Bader's charges by critic2, 2 runs (48 to 52 atoms): 848 to 1,068 s each on 16 vCPUs (AMD EPYC).", "a film's one-shot HSE06 single point in VASP, after one in r²SCAN+rVV10, 2 runs (48 to 52 atoms): 749 to 909 s each on 16 vCPUs (AMD EPYC, Intel Xeon).", "a crystal's single points in VASP, in r²SCAN+rVV10, r²SCAN, PBEsol and the LDA, with Bader's charges by critic2 (12 atoms): 194 s on 8 vCPUs (Intel Xeon).", "a crystal's one-shot HSE06 single point in VASP, after one in r²SCAN+rVV10, 2 runs (12 atoms): 210 to 284 s each on 8 vCPUs (AMD EPYC).", "a crystal's single points in VASP, in r²SCAN+rVV10, r²SCAN, PBEsol and the LDA, with Bader's charges by critic2 (12 atoms): 322 s on 16 vCPUs (AMD EPYC).", "a film's HSE06 single point in VASP, after one in r²SCAN+rVV10 (48 atoms): 6,863 s on 32 vCPUs (AMD EPYC).", "a crystal's HSE06 single point in VASP, after one in r²SCAN+rVV10 (12 atoms): 754 s on 32 vCPUs (Intel Xeon).", "a molecule's r²SCAN+rVV10 relaxation in VASP, and its single points in the other functionals (2 atoms): 496 s on 16 vCPUs (AMD EPYC)."]}